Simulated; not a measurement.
{"formula": "SrCaAuZn", "space_group": "Amm2", "property": "optical response and colour of a metal", "method": {"name": "r²SCAN", "program": "dft", "known_error": "In our tests on 21 metals, its reflectance near 633 nm missed the measured one by 4 percentage points in the median, but by 19 to 28 in copper, TiN and AuAl₂, and in an earlier test by 38 in VN."}, "notes": ["The spectrum is that of independent particles, without local fields or spin–orbit coupling. The free electrons' damping isn't calculated, but taken as 0.1 eV. The transitions between bands are smeared by 0.1 eV, and their lifetimes, which would smooth peaks and dips, are left out.", "A reflectance is a flat surface's at normal incidence, and the colour is that of its mirror reflection in daylight. They and ε are means over polarisations. The film is free-standing and has that mean ε, and the sunlight is AM1.5G. The sphere is far smaller than the wavelength, and a value for a range is a mean over photon energy. The dip is the lowest clear local minimum from 390 to 750 nm, and its place is only rough.", "r²SCAN puts the filled d bands of Au too high, so any transitions from them begin too low, in a true metal by some tenths of an eV.", "The lowest plasmon is taken as the first energy at which ε₁ rises through zero with an ε₂ under 2, or under 5 if that zero is sharp. The strongest peak of energy loss can lie far higher."], "structure": {"cell": {"a": 4.485, "b": 4.36, "c": 11.465}, "sites": [["Sr", "2a", 0, 0, 0], ["Ca", "2b", 0.5, 0, 0.2848], ["Au", "2b", 0.5, 0, 0.586], ["Zn", "2a", 0, 0, 0.7121]], "relaxed_in": "r²SCAN", "starting_structure": "a calculated one from the Alexandria database"}, "values": {"unscreened_plasma_energy_of_free_electrons_eV": 4.06, "least_unscreened_plasma_energy_over_polarisations_eV": 3.09, "polarisation_of_plasmon_and_onset": "along a", "lowest_plasmon_eV": 3.92, "interband_onset_eV": null, "width_of_clear_window_above_plasmon_eV": 0.0, "reflectance_percent": {"450 nm": 50, "550 nm": 61, "633 nm": 70, "650 nm": 71}, "permittivity_at_633_nm": {"ε1": -9.7, "ε2": 7.3}, "dip_in_reflectance": {"wavelength_nm": 420, "reflectance_percent": 45}, "interband_ε2": {"0.5 eV": 76, "0.75 eV": 46, "1 eV": 27, "1.25 eV": 19, "1.5 eV": 16, "2 eV": 6.7, "3 eV": 4.9, "5 eV": 4.0}, "plasmonic_quality_−ε1/ε2_at_633_nm": 1.3, "colour_CIELAB": {"L*": 83, "a*": 5, "b*": 11, "C*": 13}, "sunlight_absorbed_by_an_opaque_piece_percent": 32, "daylight_through_a_10_nm_film_percent": 52, "width_of_hyperbolic_range_eV": 0.0, "absorption_of_a_small_sphere_in_water_um2_per_um3": {"400 to 700 nm": 42, "700 to 1350 nm": 5.2}, "mean_interband_ε2_from_800_to_2500_nm": 34}, "ground_state": {"method": "r²SCAN", "program": "dft", "energy_above_hull_meV_per_atom": 33, "magnetic_order": "none"}, "notes_on_the_results": {"notes": ["The free electrons' plasma energy is 4.06 eV (4.9 along a, 4.0 along b and 3.1 along c). The plasmon is given for light polarised along a, where the crystal conducts best. With the transitions between bands, the lowest plasmon lies at 3.92 eV, where that polarisation's ε₁ rises through zero and ε₂, with the free electrons' part, is 2.0. With such a loss a zero counts only if its width is under a fifth of its energy, and this one's width is 0.58 eV. By axis, the lowest plasmons are: 3.92 eV along a, 3.70 eV along b and none under 8 eV (a zero at 4.43 eV is too damped) along c.", "Up to 8 eV, the mean ε₂ of the transitions between bands has a local peak of 4.1 at 5.1 eV. For light polarised along a, the ε₂ of the transitions between bands is already over 1 at 0.3 eV, the lowest energy that is looked at, so no onset is given. It is over 1 at the plasmon, so no clear window, in which it would stay under 1, opens there.", "At 633 nm, by axis, ε is −11 + 7.7i along a, −6.5 + 6.0i along b and −12 + 8.3i along c. Depending on the polarisation, it reflects 73% along a, 64% along b and 74% along c, a contrast of 10 points.", "Between 0.5 and 5 eV, a small sphere of it in water absorbs with its most prominent peak at 3.56 eV, where its cross-section for each volume is 102 μm² per μm³ and ε is −2.6 + 2.1i for the polarisation that absorbs most. The sphere's plasmon needs ε₁ near −3.5 and a small ε₂.", "From 3.70 eV to 5.79 eV, ε₁ is negative for one polarisation and positive for another, and that is the widest of several such stretches. But to count as hyperbolic it has to be larger in size than ε₂ in both, and no such range is 0.05 eV wide. Within that stretch it comes nearest at 3.94 eV, where ε is 0.13 + 2.1i along a, 1.2 + 1.5i along b and −1.8 + 2.3i along c."]}, "run_times": {"this_property": ["r²SCAN single point with independent-particle optics (4 atoms, 560 k-points, 140-point k-mesh for the optics, 69 bands, k·p interpolation between the k-points): 46 s on 4 vCPUs (AMD EPYC)."]}}